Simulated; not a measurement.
{"material": "amorphous Si₇₂Sc₁₅Ti₇Ta₆ oxynitride with 37% N", "family": "silicate, aluminate and oxynitride glasses", "design": {"Al": 0, "Mg": 0, "Sr": 0, "La": 0, "Y": 0, "Sc": 15, "Ta": 6, "Ti": 7, "nitrogen": 37}, "nominal_atomic_percent": {"Si": 27.17, "Sc": 5.66, "Ti": 2.64, "Ta": 2.26, "O": 39.23, "N": 23.04}, "method": "A learned potential (a NEP fitted to r²SCAN) cooled 16 melts of about 400 atoms from 4027 K at 7 K/ps in LAMMPS. Anions were kept from pairing in the melts, and any percentage of N in the name is of the anions. The densities and neighbours are the potential's, at 300 K, over the 16 that stayed amorphous. The mean coordination counts the anions around a cation, which lie within 2.75 Å of Sc, 2.1 Å of Si, 2.6 Å of Ta and 2.55 Å of Ti, or 0.1 Å more for nitrogen. The neighbours are counted in the same way. The rest are means over small cells, which the potential quenched faster. r²SCAN in the DFT code relaxed the atoms without spin, in a cell whose volume the potential had set, and HSE06 was run on the result. A gap lies between a cell's highest filled and lowest empty levels at Γ, so tail and defect states count. The formation energy is from the elements' crystals and O₂ and N₂ molecules, with no correction. The quench is many orders of magnitude faster than any real melt's, and the glass has no hydrogen or pores, so a deposited film may be denser or lighter. This composition may crystallise, unmix or lose nitrogen when it is really melted.", "check_against_measurements": {"summary": "This method's density was compared with 56 measurements on bulk silicate, aluminate and oxynitride glasses, of which 23 were new after the potential's last refit. It was 4% low on average and 11% low at worst, in the only glass with Ta, and a change between two glasses was off by 3.7% (root mean square). Only one glass had Ti, and every one with nitrogen also had Mg, Sr, Sc, Y or La. The number density is the same quantity over the known mean mass, so it has the same errors. No deposited film was compared, and nor was any gap, formation energy or coordination number.", "properties": {"density": {"bar": "met", "least_change_taken_as_resolved": "8%"}, "number density": {"bar": "met", "least_change_taken_as_resolved": "8%"}}}, "density_g_per_cm3": {"mean": 3.223, "standard_error": 0.015}, "atoms_per_nm3": {"mean": 77.508, "standard_error": 0.361}, "mean_coordination": {"mean": 4.352, "standard_error": 0.01}, "formation_energy_ev_per_atom": {"mean": -2.262, "standard_error": 0.01}, "r2scan_gap_ev": {"mean": 2.279, "standard_error": 0.143}, "hse06_gap_ev": {"mean": 3.348, "standard_error": 0.148}, "each_glass_density_g_per_cm3": [3.091, 3.256, 3.222, 3.16, 3.263, 3.196, 3.211, 3.266, 3.346, 3.207, 3.211, 3.18, 3.242, 3.19, 3.219, 3.301], "neighbours": {"Sc": {"O": {"number": 3.722, "distance_angstrom": 2.176}, "N": {"number": 1.725, "distance_angstrom": 2.255}}, "Si": {"O": {"number": 2.153, "distance_angstrom": 1.645}, "N": {"number": 1.853, "distance_angstrom": 1.728}}, "Ta": {"O": {"number": 2.759, "distance_angstrom": 2.018}, "N": {"number": 2.441, "distance_angstrom": 2.022}}, "Ti": {"O": {"number": 2.574, "distance_angstrom": 1.976}, "N": {"number": 2.272, "distance_angstrom": 2.007}}}, "small_cells": {"asked": 6, "relaxed": 6, "with_hse06": 6, "whose_relaxation_ended_early": 0, "with_crystalline_order": 0}, "run_times": ["a learned potential's quench at 7 K/ps in LAMMPS, 4 melts to a run, 4 runs (400 to 403 atoms): 4,776 to 5,727 s each on 4 vCPUs (AMD EPYC).", "a learned potential's quench of 6 small cells in LAMMPS (82 atoms): 373 s on 4 vCPUs (AMD EPYC).", "r²SCAN relaxation, 6 runs (77 to 82 atoms): 51 to 88 s each on 16 vCPUs (AMD EPYC, Intel Xeon).", "r²SCAN single point, 6 runs (77 to 82 atoms): 9 to 15 s each on 16 vCPUs (Intel Xeon).", "HSE06 single point, 6 runs (77 to 82 atoms): 15 to 36 s each on 16 vCPUs (Intel Xeon)."]}